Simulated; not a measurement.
{"molecule": "MnCp(CO)2(N2)", "what": "How dicarbonyl(cyclopentadienyl)(dinitrogen)manganese ionises, takes up an electron and breaks into ions, in the gas", "formula": "C7H5MnN2O2", "ligands": {"Cp": "cyclopentadienyl", "CO": "carbonyl", "N2": "dinitrogen"}, "about": "Each species is calculated as one molecule in vacuum, in its lowest form found. Molecules are chosen to fill series, and some have never been made.", "series": ["The ions of MnCp(CO)2L (L neutral), in the gas", "Ions by the loss of Cp from MnCp(CO)2L (L neutral), in the gas", "Ions by the loss of CO from MnCp(CO)2L (L neutral), in the gas", "Ions by the loss of L from MnCp(CO)2L (L neutral), in the gas"], "method": {"program": "PySCF 2.15.1, with density fitting. Our own code converges most of its orbitals, by direct minimisation, moves the atoms, and does some of its sums in a faster order.", "structures": "Relaxed in ωB97X-D3(BJ) and def2-TZVP (def2-SVP on C and H past 12 atoms), with core potentials beyond Kr, and with diffuse s and p functions for an anion. Differences of its forces gave the harmonic vibrations. Hirshfeld's charges and spins rest on spherical, spin-restricted Hartree–Fock atoms in their ground configurations, with fractional fillings.", "search": "A neutral's shapes, conformers and spins were searched with the learned potential OrbMol-v2, and then with DFT. Each ion was relaxed in its likely spins, first in def2-SVP, from the neutral's structure, from forms that the potential proposed and, with up to 8 atoms, from stretched and bent ones. It's the lowest form that any start reached, even if its bonds changed. Other isomers weren't searched for, and may lie lower.", "energies": "Differences of single points on those structures, with all electrons and scalar relativity (X2C), in x2c-TZVPPall with diffuse s, p and d functions (on H, x2c-TZVPall with a diffuse s). Each electronic state is the lowest found in ωB97X-D3(BJ), and the other methods start from it. Open shells are unrestricted, and so is a singlet where that was found to lower it. The main method is ωB97M-V, whose VV10 term is added after convergence, and B2GP-PLYP is a double hybrid. Each species has the spin that is lowest in ωB97M-V, unless all three other functionals put another lower. PBE0, and r²SCAN more so, tend to spread a hole or an extra electron too widely, which makes such ions too stable. An anion counts only if it holds its electron, in ωB97M-V and at its own structure, since the energy of one that doesn't depends on the basis.", "shared_terms": "Every method's value includes the same spin–orbit shift, from two-component X2C with Boettger's screening, in a split-valence basis, with 30% exact and 70% non-collinear Slater exchange, whose spin part is scaled where a transition metal's spin would otherwise change. In tests that scaling itself lowered a state by up to 0.14 eV (2% of an ionisation energy), and which states had it isn't recorded. The shift can also miss much of a degenerate level's lowering, which matters most in small radicals of heavy metals. Adiabatic values and thresholds are for 0 K, with the same unscaled zero-point energies. Vertical ones have none. An affinity is positive where the anion lies below the neutral.", "neutrals_whose_search_was_refined_in_PBE0-D3(BJ)_in_dft": ["MnCp(CO)2(N2)", "Cp", "MnCp(CO)(N2)", "CO", "MnCp(CO)2", "N2"]}, "checks_against_measurements": ["On 24 measured vertical ionisation energies of transition metals' compounds (d⁰ and d¹⁰ halides and oxides, metallocenes and two carbonyls), ωB97M-V is off by a mean of 0.22 eV (2.3%), which passes the limit of 5% that was set beforehand, as do its trends. It had no case like this one, so this counts as unchecked.", "On 23 measured adiabatic ionisation energies of transition metals' compounds (small oxides, carbonyls, Cp compounds and three monofluorides), ωB97M-V is off by a mean of 0.22 eV (2.9%), which passes the limit of 5% that was set beforehand, as do its trends. It had no case like this one, so this counts as unchecked.", "On 36 measured adiabatic electron affinities of transition metals' compounds (mostly oxides and carbonyls, with only two halides), ωB97M-V is off by a mean of 0.20 eV (9.8%), which passes the limit of 12% that was set beforehand, as do its trends. It had no case like this one, so this counts as unchecked.", "On 14 measured vertical detachment energies (two thirds of them of metal halides' closed-shell anions), ωB97M-V is off by a mean of 0.13 eV (2.7%), but that is too few to judge. It gave no value for 1 more. Its mean signed error is -2.0%, and its largest is 0.22 eV. Its differences between related molecules are 17% off, and 5 of the 5 that are clearly not zero have the right sign. The other methods' mean errors are PBE0-D3(BJ) 11.1% on 14, r²SCAN-D4 15.0% on 14, B2GP-PLYP-D3(BJ) 5.4% on 14, CCSD(T) 1.2% on 14.", "On 16 measured thresholds of dissociative ionisation (of halomethanes, three hydrides and three carbonyls), ωB97M-V is off by a mean of 0.25 eV (2.1%), which passes the limit of 3% that was set beforehand, as do its trends. Its mean signed error is -2.1%, and its largest is 0.86 eV. Its differences between related molecules are 8% off, and 20 of the 21 that are clearly not zero have the right sign. The other methods' mean errors are PBE0-D3(BJ) 0.8% on 16, r²SCAN-D4 2.1% on 16, B2GP-PLYP-D3(BJ) 4.0% on 16, CCSD(T) 1.0% on 14.", "Vertical affinities and the other thresholds have no check of their own."], "check_of_the_search": "120 of these molecules, of up to 25 atoms, were drawn at random and calculated again from other starts, with twice the search. Of 63 main-group ones, 59 kept their ionisation energies and adiabatic affinity within 0.05 eV (about 0.5% of an ionisation energy), and in 1 a value changed by over 0.2 eV or only one search found the ion. Of 57 with a transition metal, 54 kept their ionisation energies and adiabatic affinity within 0.05 eV (about 0.5% of an ionisation energy), and in none a value changed by over 0.2 eV or only one search found the ion.", "check_in_a_second_code": "Psi4 1.11 repeated ωB97M-V's single points for 56 small molecules drawn at random, from its own first guess and with no search for the electronic state. Of 99 adiabatic ionisation energies and affinities, 88 agree within 0.02 eV (about 0.2% of an ionisation energy, or 1% of an affinity), and 9 differ by over 0.1 eV. In 8 of those Psi4's total energies are the higher, as they would be if it stopped in a higher state. The median difference is 0.3 meV. ", "doubts": ["Some of these results are doubtful; see the notes after them."], "ionisation": {"vertical_ionisation_energy": {"eV": {"ωB97M-V": 7.3, "PBE0-D3(BJ)": 7.41, "r²SCAN-D4": 7.63, "B2GP-PLYP-D3(BJ)": 8.17}, "agreement": "They agree on its sign, and span 0.87 eV (12% of ωB97M-V's).", "of_which_eV": {"spin–orbit": 0.0}}, "adiabatic_ionisation_energy": {"eV": {"ωB97M-V": 6.91, "PBE0-D3(BJ)": 7.18, "r²SCAN-D4": 7.52, "B2GP-PLYP-D3(BJ)": 8.15}, "agreement": "They agree on its sign, and span 1.24 eV (18% of ωB97M-V's).", "of_which_eV": {"zero-point": -0.03, "spin–orbit": 0.0}}, "the_ion's_relaxation_from_the_neutral's_structure_in_ωB97M-V_eV": -0.36, "the_orbital_that_is_emptied_in_ωB97M-V": {"percent_on": {"Mn 3d": 74, "C 2p": 12, "N 2p": 7, "O 2p": 5}, "rms_radius_Å": 1.5, "without_that_electron_it_is_a": "doublet"}}, "attachment": {"adiabatic_electron_affinity": {"the_ion_is": "loosely held pieces", "eV": {"ωB97M-V": 0.48, "PBE0-D3(BJ)": 0.52, "r²SCAN-D4": 0.44, "B2GP-PLYP-D3(BJ)": -0.83}, "agreement": "They disagree on its sign, and span 1.35 eV (281% of ωB97M-V's).", "of_which_eV": {"zero-point": 0.16, "spin–orbit": 0.0}}, "anion's_vertical_detachment_energy": {"the_ion_is": "loosely held pieces", "eV": {"ωB97M-V": 1.6, "PBE0-D3(BJ)": 1.64, "r²SCAN-D4": 1.84, "B2GP-PLYP-D3(BJ)": 1.64}, "agreement": "They agree on its sign, and span 0.24 eV (15% of ωB97M-V's).", "of_which_eV": {"spin–orbit": 0.0}}, "the_extra_electron's_orbital_in_the_relaxed_anion_in_ωB97M-V": {"percent_on": {"Mn 3d": 38, "C 2p": 37, "O 2p": 21, "beyond the free atoms' filled and partly filled shells": 4}, "rms_radius_Å": 1.8, "without_that_electron_it_is_a": "triplet"}, "notes": ["At the neutral's structure, MnCp(CO)2(N2)⁻ isn't bound in these calculations, so no vertical affinity is given.", "MnCp(CO)2(N2)⁻ has 1 stretched or broken Mn–N bond (3.79 Å). Without the long bond, its pieces are C7H5MnO2 (Hirshfeld charge -0.99) and N2 (Hirshfeld charge -0.01).", "A spectrum is unlikely to show the adiabatic value, since that form is so unlike the neutral, and a barrier may lie between them.", "In the search's def2-SVP, the lowest form with the neutral's bonds is a quartet 0.7 eV higher, which may not be a minimum."]}, "breaking": {"a_threshold_is": "The least energy that an electron has to bring, for two parts at rest in their lowest forms. An ion can appear later than that, since no barrier or rate of breaking is calculated, and attachment happens only at the molecule's resonances, which aren't calculated either. A negative threshold means that the step gives out energy. To break a bond into neutrals or an ion pair, an electron usually has to excite the molecule first, which can take several eV more than the energy given. Only the breaks that are listed were calculated, and another, such as one within a ligand or the loss of H2 or HX, may need less.", "breaks": [{"parts": [{"species": "Mn(CO)2(N2)", "name": "dicarbonyl(dinitrogen)manganese", "spins": {"Mn(CO)2(N2)": "quartet", "Mn(CO)2(N2)⁺": "quintet", "Mn(CO)2(N2)⁻": "triplet"}, "in_ωB97M-V_eV": {"adiabatic ionisation energy": 5.99, "adiabatic electron affinity": 0.89}}, {"species": "Cp", "name": "cyclopentadienyl radical", "spins": {"Cp": "doublet", "Cp⁺": "triplet", "Cp⁻": "singlet"}, "in_ωB97M-V_eV": {"adiabatic ionisation energy": 8.32, "adiabatic electron affinity": 1.78}}], "thresholds": [{"bond dissociation energy at 0 K": "MnCp(CO)2(N2) → Mn(CO)2(N2) + Cp", "eV": {"ωB97M-V": 4.25, "PBE0-D3(BJ)": 4.01, "r²SCAN-D4": 4.41, "B2GP-PLYP-D3(BJ)": 6.18}, "agreement": "They agree on its sign, and span 2.17 eV (51% of ωB97M-V's).", "of_which_eV": {"zero-point": -0.31, "spin–orbit": 0.0}}, {"dissociative ionisation": "e⁻ + MnCp(CO)2(N2) → Mn(CO)2(N2)⁺ + Cp + 2 e⁻", "eV": {"ωB97M-V": 10.25, "PBE0-D3(BJ)": 10.46, "r²SCAN-D4": 11.47, "B2GP-PLYP-D3(BJ)": 11.75}, "agreement": "They agree on its sign, and span 1.50 eV (15% of ωB97M-V's).", "of_which_eV": {"zero-point": -0.34, "spin–orbit": 0.0}, "dissociation_energy_of_MnCp(CO)2(N2)⁺_into_these_in_ωB97M-V_eV": 3.34}, {"dissociative ionisation": "e⁻ + MnCp(CO)2(N2) → Mn(CO)2(N2) + Cp⁺ + 2 e⁻", "eV": {"ωB97M-V": 12.57, "PBE0-D3(BJ)": 12.26, "r²SCAN-D4": 12.61, "B2GP-PLYP-D3(BJ)": 14.37}, "agreement": "They agree on its sign, and span 2.11 eV (17% of ωB97M-V's).", "of_which_eV": {"zero-point": -0.23, "spin–orbit": 0.0}, "dissociation_energy_of_MnCp(CO)2(N2)⁺_into_these_in_ωB97M-V_eV": 5.67}, {"dissociative attachment": "e⁻ + MnCp(CO)2(N2) → Mn(CO)2(N2)⁻ + Cp", "eV": {"ωB97M-V": 3.36, "PBE0-D3(BJ)": 2.95, "r²SCAN-D4": 3.22, "B2GP-PLYP-D3(BJ)": 5.26}, "agreement": "They agree on its sign, and span 2.31 eV (69% of ωB97M-V's).", "of_which_eV": {"zero-point": -0.35, "spin–orbit": 0.0}, "dissociation_energy_of_MnCp(CO)2(N2)⁻_into_these_in_ωB97M-V_eV": 3.85}, {"dissociative attachment": "e⁻ + MnCp(CO)2(N2) → Mn(CO)2(N2) + Cp⁻", "eV": {"ωB97M-V": 2.47, "PBE0-D3(BJ)": 2.28, "r²SCAN-D4": 2.72, "B2GP-PLYP-D3(BJ)": 4.35}, "agreement": "They agree on its sign, and span 2.07 eV (84% of ωB97M-V's).", "of_which_eV": {"zero-point": -0.31, "spin–orbit": 0.0}, "dissociation_energy_of_MnCp(CO)2(N2)⁻_into_these_in_ωB97M-V_eV": 2.96}, {"ion pair": "e⁻ + MnCp(CO)2(N2) → Mn(CO)2(N2)⁺ + Cp⁻ + e⁻", "eV": {"ωB97M-V": 8.47, "PBE0-D3(BJ)": 8.73, "r²SCAN-D4": 9.78, "B2GP-PLYP-D3(BJ)": 9.91}, "agreement": "They agree on its sign, and span 1.44 eV (17% of ωB97M-V's).", "of_which_eV": {"zero-point": -0.34, "spin–orbit": 0.0}}]}, {"parts": [{"species": "MnCp(CO)(N2)", "name": "carbonyl(cyclopentadienyl)(dinitrogen)manganese", "spins": {"MnCp(CO)(N2)": "triplet", "MnCp(CO)(N2)⁺": "sextet", "MnCp(CO)(N2)⁻": "doublet"}, "in_ωB97M-V_eV": {"adiabatic ionisation energy": 6.04, "adiabatic electron affinity": 0.71}}, {"species": "CO", "name": "carbon monoxide", "spins": {"CO": "singlet", "CO⁺": "doublet"}, "in_ωB97M-V_eV": {"adiabatic ionisation energy": 14.21}, "notes": ["No form of CO⁻ was found that holds its electron and lies less than 1 eV above CO, in ωB97X-D3(BJ) and without zero-point energy."]}], "thresholds": [{"bond dissociation energy at 0 K": "MnCp(CO)2(N2) → MnCp(CO)(N2) + CO", "eV": {"ωB97M-V": 1.56, "PBE0-D3(BJ)": 1.74, "r²SCAN-D4": 2.17, "B2GP-PLYP-D3(BJ)": 3.09}, "agreement": "They agree on its sign, and span 1.53 eV (98% of ωB97M-V's).", "of_which_eV": {"zero-point": -0.16, "spin–orbit": 0.0}}, {"dissociative ionisation": "e⁻ + MnCp(CO)2(N2) → MnCp(CO)(N2)⁺ + CO + 2 e⁻", "eV": {"ωB97M-V": 7.6, "PBE0-D3(BJ)": 8.02, "r²SCAN-D4": 9.3, "B2GP-PLYP-D3(BJ)": 9.14}, "agreement": "They agree on its sign, and span 1.70 eV (22% of ωB97M-V's).", "of_which_eV": {"zero-point": -0.25, "spin–orbit": 0.0}, "dissociation_energy_of_MnCp(CO)2(N2)⁺_into_these_in_ωB97M-V_eV": 0.69}, {"dissociative ionisation": "e⁻ + MnCp(CO)2(N2) → MnCp(CO)(N2) + CO⁺ + 2 e⁻", "eV": {"ωB97M-V": 15.78, "PBE0-D3(BJ)": 15.71, "r²SCAN-D4": 16.0, "B2GP-PLYP-D3(BJ)": 17.12}, "agreement": "They agree on its sign, and span 1.41 eV (9% of ωB97M-V's).", "of_which_eV": {"zero-point": -0.15, "spin–orbit": 0.0}, "dissociation_energy_of_MnCp(CO)2(N2)⁺_into_these_in_ωB97M-V_eV": 8.87}, {"dissociative attachment": "e⁻ + MnCp(CO)2(N2) → MnCp(CO)(N2)⁻ + CO", "eV": {"ωB97M-V": 0.85, "PBE0-D3(BJ)": 0.83, "r²SCAN-D4": 0.89, "B2GP-PLYP-D3(BJ)": 2.59}, "agreement": "They agree on its sign, and span 1.76 eV (207% of ωB97M-V's).", "of_which_eV": {"zero-point": -0.21, "spin–orbit": 0.0}, "dissociation_energy_of_MnCp(CO)2(N2)⁻_into_these_in_ωB97M-V_eV": 1.34}, {"ion pair": "e⁻ + MnCp(CO)2(N2) → MnCp(CO)(N2)⁻ + CO⁺ + e⁻", "eV": {"ωB97M-V": 15.07, "PBE0-D3(BJ)": 14.8, "r²SCAN-D4": 14.73, "B2GP-PLYP-D3(BJ)": 16.62}, "agreement": "They agree on its sign, and span 1.89 eV (13% of ωB97M-V's).", "of_which_eV": {"zero-point": -0.2, "spin–orbit": 0.0}}]}, {"parts": [{"species": "MnCp(CO)2", "name": "dicarbonyl(cyclopentadienyl)manganese", "spins": {"MnCp(CO)2": "triplet", "MnCp(CO)2⁺": "quartet", "MnCp(CO)2⁻": "doublet"}, "in_ωB97M-V_eV": {"adiabatic ionisation energy": 6.55, "adiabatic electron affinity": 1.2}}, {"species": "N2", "name": "nitrogen", "spins": {"N2": "singlet", "N2⁺": "doublet"}, "in_ωB97M-V_eV": {"adiabatic ionisation energy": 15.95}, "notes": ["No form of N2⁻ was found that holds its electron and lies less than 1 eV above N2, in ωB97X-D3(BJ) and without zero-point energy."]}], "thresholds": [{"bond dissociation energy at 0 K": "MnCp(CO)2(N2) → MnCp(CO)2 + N2", "eV": {"ωB97M-V": 0.78, "PBE0-D3(BJ)": 0.89, "r²SCAN-D4": 1.27, "B2GP-PLYP-D3(BJ)": 1.88}, "agreement": "They agree on its sign, and span 1.10 eV (141% of ωB97M-V's).", "of_which_eV": {"zero-point": -0.14, "spin–orbit": 0.0}}, {"dissociative ionisation": "e⁻ + MnCp(CO)2(N2) → MnCp(CO)2⁺ + N2 + 2 e⁻", "eV": {"ωB97M-V": 7.33, "PBE0-D3(BJ)": 7.61, "r²SCAN-D4": 8.4, "B2GP-PLYP-D3(BJ)": 8.85}, "agreement": "They agree on its sign, and span 1.52 eV (21% of ωB97M-V's).", "of_which_eV": {"zero-point": -0.15, "spin–orbit": 0.0}, "dissociation_energy_of_MnCp(CO)2(N2)⁺_into_these_in_ωB97M-V_eV": 0.42}, {"dissociative ionisation": "e⁻ + MnCp(CO)2(N2) → MnCp(CO)2 + N2⁺ + 2 e⁻", "eV": {"ωB97M-V": 16.74, "PBE0-D3(BJ)": 16.62, "r²SCAN-D4": 16.83, "B2GP-PLYP-D3(BJ)": 17.45}, "agreement": "They agree on its sign, and span 0.83 eV (5% of ωB97M-V's).", "of_which_eV": {"zero-point": -0.15, "spin–orbit": 0.0}, "dissociation_energy_of_MnCp(CO)2(N2)⁺_into_these_in_ωB97M-V_eV": 9.83}, {"dissociative attachment": "e⁻ + MnCp(CO)2(N2) → MnCp(CO)2⁻ + N2", "eV": {"ωB97M-V": -0.41, "PBE0-D3(BJ)": -0.43, "r²SCAN-D4": -0.34, "B2GP-PLYP-D3(BJ)": 0.9}, "agreement": "They disagree on its sign, and span 1.33 eV (324% of ωB97M-V's).", "of_which_eV": {"zero-point": -0.18, "spin–orbit": 0.0}, "dissociation_energy_of_MnCp(CO)2(N2)⁻_into_these_in_ωB97M-V_eV": 0.07}, {"ion pair": "e⁻ + MnCp(CO)2(N2) → MnCp(CO)2⁻ + N2⁺ + e⁻", "eV": {"ωB97M-V": 15.54, "PBE0-D3(BJ)": 15.3, "r²SCAN-D4": 15.22, "B2GP-PLYP-D3(BJ)": 16.47}, "agreement": "They agree on its sign, and span 1.25 eV (8% of ωB97M-V's).", "of_which_eV": {"zero-point": -0.18, "spin–orbit": 0.0}}]}], "notes": ["In ωB97M-V the lowest dissociative ionisation here is e⁻ + MnCp(CO)2(N2) → MnCp(CO)2⁺ + N2 + 2 e⁻, at 7.33 eV. It's the lowest in the other methods too.", "In ωB97M-V the lowest dissociative attachment here is e⁻ + MnCp(CO)2(N2) → MnCp(CO)2⁻ + N2, at -0.41 eV. It's the lowest in the other methods too."]}, "structures": [{"species": "MnCp(CO)2(N2)", "spin": "singlet", "in_ωB97X-D3(BJ)": {"parts": [{"part": "Mn", "count": 1, "Hirshfeld_charge_e": 0.03}, {"part": "Cp", "count": 1, "distances_Å": {"Mn–C": [2.125, 2.126, 2.144, 2.144, 2.154]}, "Hirshfeld_charge_e": 0.06}, {"part": "CO", "count": 2, "distances_Å": {"Mn–C": 1.802}, "Hirshfeld_charge_e": -0.05}, {"part": "N2", "count": 1, "distances_Å": {"Mn–N": 1.892}, "Hirshfeld_charge_e": 0.02}], "angles_degrees": {"C–Mn–C": [93], "C–Mn–Cp": [122], "C–Mn–N": [94], "Cp–Mn–N": [123]}, "zero_point_energy_eV": 3.06, "atoms_Å": "Mn 0.000 0.000 0.000; C 0.673 1.720 -1.089; C 1.783 1.129 -0.429; C 1.543 1.129 0.970; C 0.266 1.745 1.184; C -0.267 2.107 -0.078; H 0.568 1.875 -2.162; H 2.658 0.703 -0.921; H 2.217 0.756 1.741; H -0.212 1.911 2.149; H -1.225 2.598 -0.248; C -0.568 -0.899 1.455; O -0.928 -1.404 2.421; C -1.555 -0.229 -0.882; O -2.558 -0.297 -1.437; N 0.821 -1.515 -0.781; N 1.334 -2.369 -1.242"}}, {"species": "MnCp(CO)2(N2)⁺", "spin": "doublet", "⟨S²⟩_in_ωB97M-V": 0.77, "spins_relaxed": ["doublet", "quartet", "sextet"], "electronic_energies_of_other_low_spins_over_this_one_eV": {"quartet": {"ωB97M-V": 0.39, "PBE0-D3(BJ)": 0.42, "r²SCAN-D4": 0.88, "B2GP-PLYP-D3(BJ)": 0.67}, "sextet": {"ωB97M-V": 0.45, "PBE0-D3(BJ)": 0.59, "r²SCAN-D4": 1.54, "B2GP-PLYP-D3(BJ)": 0.71}}, "starts_relaxed": {"by the learned potential": 78, "by DFT": 6}, "in_ωB97X-D3(BJ)": {"parts": [{"part": "Mn", "count": 1, "Hirshfeld_charge_e": 0.15, "Hirshfeld_spin": 0.95}, {"part": "Cp", "count": 1, "distances_Å": {"Mn–C": [2.1, 2.133, 2.136, 2.16, 2.161]}, "Hirshfeld_charge_e": 0.37, "Hirshfeld_spin": 0.0}, {"part": "CO", "count": 2, "distances_Å": {"Mn–C": 1.9}, "Hirshfeld_charge_e": 0.14, "Hirshfeld_spin": 0.0}, {"part": "N2", "count": 1, "distances_Å": {"Mn–N": 2.012}, "Hirshfeld_charge_e": 0.19, "Hirshfeld_spin": 0.04}], "angles_degrees": {"C–Mn–C": [87], "C–Mn–Cp": [122], "C–Mn–N": [95, 96], "Cp–Mn–N": [126]}, "zero_point_energy_eV": 3.029, "atoms_Å": "Mn 0.000 0.000 0.000; C -0.034 1.970 -0.884; C -0.114 0.991 -1.917; C 1.049 0.184 -1.851; C 1.849 0.645 -0.757; C 1.179 1.769 -0.178; H -0.783 2.732 -0.664; H -0.936 0.872 -2.625; H 1.289 -0.647 -2.515; H 2.823 0.253 -0.462; H 1.536 2.366 0.662; C 0.318 -1.872 -0.071; O 0.550 -2.975 -0.139; C 0.486 -0.074 1.835; O 0.816 -0.096 2.914; N -1.980 -0.152 0.324; N -3.059 -0.207 0.473"}}, {"species": "MnCp(CO)2(N2)⁻", "spin": "doublet", "⟨S²⟩_in_ωB97M-V": 0.87, "spins_relaxed": ["doublet", "quartet"], "starts_relaxed": {"by the learned potential": 48, "by DFT": 4}, "in_ωB97X-D3(BJ)": {"parts": [{"part": "Mn", "count": 1, "Hirshfeld_charge_e": -0.03, "Hirshfeld_spin": 1.31}, {"part": "Cp", "count": 1, "distances_Å": {"Mn–C": [2.162, 2.18, 2.184, 2.206, 2.232]}, "Hirshfeld_charge_e": -0.31, "Hirshfeld_spin": 0.05}, {"part": "CO", "count": 2, "distances_Å": {"Mn–C": 1.759}, "Hirshfeld_charge_e": -0.32, "Hirshfeld_spin": -0.18}, {"part": "N2", "count": 1, "distances_Å": {"Mn–N": 3.795}, "Hirshfeld_charge_e": -0.01, "Hirshfeld_spin": 0.0}], "angles_degrees": {"C–Mn–C": [88], "C–Mn–Cp": [135, 136], "C–Mn–N": [65, 87], "Cp–Mn–N": [108]}, "zero_point_energy_eV": 2.901, "atoms_Å": "Mn 0.000 0.000 0.000; C 1.707 0.269 1.329; C 0.883 1.444 1.345; C 0.888 1.995 0.030; C 1.702 1.158 -0.794; C 2.229 0.115 0.015; H 1.910 -0.380 2.181; H 0.362 1.846 2.214; H 0.352 2.885 -0.301; H 1.887 1.297 -1.859; H 2.856 -0.706 -0.334; C -1.066 -1.064 0.909; O -1.778 -1.786 1.510; C -0.920 -0.392 -1.447; O -1.528 -0.687 -2.414; N 1.152 -3.109 -1.846; N 0.258 -3.572 -2.267"}}], "notes_on_the_results": {"doubts": ["ωB97M-V lies 0.42 eV outside the other functionals' range for e⁻ + MnCp(CO)2(N2) → MnCp(CO)(N2)⁺ + CO + 2 e⁻, so the main value is unsure. In smaller compounds of transition metals where it did so, CCSD(T) usually lay towards the others.", "The double hybrid lies 1.90 eV outside the other functionals' range for e⁻ + MnCp(CO)2(N2) → Mn(CO)2(N2)⁻ + Cp (and over 0.6 eV for the adiabatic ionisation energy, the adiabatic electron affinity and 11 more thresholds). Either side may be wrong, as where one determinant describes a species badly.", "In the reference determinant of B2GP-PLYP-D3(BJ), MnCp(CO)2(N2)⁻ is a mixture of spins (⟨S²⟩ is 1.91, against 0.75 for a pure doublet), which makes B2GP-PLYP-D3(BJ) less sure.", "In the reference determinant of B2GP-PLYP-D3(BJ), Mn(CO)2(N2) is a mixture of spins (⟨S²⟩ is 4.91, against 3.75 for a pure quartet), which makes B2GP-PLYP-D3(BJ) less sure.", "The methods disagree on the spin of Mn(CO)2(N2)⁻: the quintet is lower in PBE0-D3(BJ) and r²SCAN-D4, by up to 0.22 eV. The relaxed Mn(CO)2(N2)⁻ is taken as the triplet in every method.", "The methods disagree on the spin of Mn(CO)2(N2)⁻: the singlet is lower in r²SCAN-D4 and B2GP-PLYP-D3(BJ), by up to 0.20 eV. The relaxed Mn(CO)2(N2)⁻ is taken as the triplet in every method.", "In ωB97M-V, Mn(CO)2(N2)⁻ is a mixture of spins (⟨S²⟩ is 3.14, against 2.00 for a pure triplet), and no energy is corrected for that.", "The methods disagree on the spin of MnCp(CO)(N2): the singlet is lower in B2GP-PLYP-D3(BJ), by up to 0.18 eV. The relaxed MnCp(CO)(N2) is taken as the triplet in every method.", "In the reference determinant of B2GP-PLYP-D3(BJ), MnCp(CO)(N2) is a mixture of spins (⟨S²⟩ is 2.50, against 2.00 for a pure triplet), which makes B2GP-PLYP-D3(BJ) less sure.", "The methods disagree on the spin of MnCp(CO)(N2)⁺: the quartet is lower in r²SCAN-D4, by up to 0.27 eV. The relaxed MnCp(CO)(N2)⁺ is taken as the sextet in every method.", "In ωB97M-V, MnCp(CO)(N2)⁻ is a mixture of spins (⟨S²⟩ is 1.05, against 0.75 for a pure doublet), and no energy is corrected for that.", "The methods disagree on the spin of MnCp(CO)2: the singlet is lower in B2GP-PLYP-D3(BJ), by up to 0.07 eV. The relaxed MnCp(CO)2 is taken as the triplet in every method.", "In the reference determinant of B2GP-PLYP-D3(BJ), MnCp(CO)2 is a mixture of spins (⟨S²⟩ is 2.27, against 2.00 for a pure triplet), which makes B2GP-PLYP-D3(BJ) less sure.", "The sextet of MnCp(CO)2⁺ lies too close to its quartet to be sure of its spin.", "In the reference determinant of B2GP-PLYP-D3(BJ), MnCp(CO)2⁻ is a mixture of spins (⟨S²⟩ is 1.91, against 0.75 for a pure doublet), which makes B2GP-PLYP-D3(BJ) less sure.", "In the reference determinant of B2GP-PLYP-D3(BJ), MnCp(CO)2(N2) at the anion's structure is a mixture of spins (⟨S²⟩ is 2.60, against 2.00 for a pure triplet), which makes B2GP-PLYP-D3(BJ) less sure.", "In B2GP-PLYP-D3(BJ), MnCp(CO)2(N2) at the anion's structure slid away from the electronic state that it started in."]}, "run_times": ["ωB97X-D3(BJ) relaxations of a neutral species, with its vibrations, and its single points in four functionals and with spin–orbit coupling, and its ions at that structure, its Hartree–Fock orbitals and its dipole in small fields, in PySCF (17 atoms): 1,112 s on 16 vCPUs (AMD EPYC).", "search over the ions' shapes, conformers and spins, with the learned potential OrbMol-v2, 5 runs (7 to 17 atoms): 28 to 271 s each on 4 vCPUs (AMD EPYC).", "ωB97X-D3(BJ) relaxations of a cation, with its vibrations, and its single points in four functionals and with spin–orbit coupling, in PySCF (17 atoms): 2,650 s on 16 vCPUs (Intel Xeon).", "ωB97X-D3(BJ) relaxations of an anion, with its vibrations, and its single points in four functionals and with spin–orbit coupling, in PySCF (17 atoms): 3,777 s on 16 vCPUs (Intel Xeon).", "search over shapes, conformers and spins, with the learned potential OrbMol-v2 (7 atoms): 26 s on 4 vCPUs (AMD EPYC).", "ωB97X-D3(BJ) relaxations of a neutral species, with its vibrations, and its single points in four functionals and with spin–orbit coupling, and its ions at that structure, its Hartree–Fock orbitals and its dipole in small fields, in PySCF, 3 runs (7 to 15 atoms): 2,609 to 2,937 s each on 8 vCPUs (AMD EPYC).", "ωB97X-D3(BJ) relaxations of a cation, with its vibrations, and its single points in four functionals and with spin–orbit coupling, in PySCF, 3 runs (7 to 15 atoms): 1,158 to 3,027 s each on 8 vCPUs (AMD EPYC).", "ωB97X-D3(BJ) relaxations of an anion, with its vibrations, and its single points in four functionals and with spin–orbit coupling, in PySCF, 3 runs (7 to 15 atoms): 3,055 to 4,815 s each on 8 vCPUs (AMD EPYC, Intel Xeon).", "ωB97X-D3(BJ) relaxations of a neutral species, with its vibrations, and its single points in four functionals and with spin–orbit coupling, and its ions at that structure, its Hartree–Fock orbitals and its dipole in small fields, in PySCF, 3 runs (2 to 10 atoms): 21 to 519 s each on 4 vCPUs (AMD EPYC).", "ωB97X-D3(BJ) relaxations of a cation, with its vibrations, and its single points in four functionals and with spin–orbit coupling, in PySCF, 3 runs (2 to 10 atoms): 26 to 537 s each on 4 vCPUs (AMD EPYC).", "ωB97X-D3(BJ) relaxations of an anion, with its vibrations, and its single points in four functionals and with spin–orbit coupling, in PySCF (10 atoms): 441 s on 4 vCPUs (AMD EPYC).", "ωB97X-D3(BJ) relaxations of an anion, in PySCF, 2 runs (2 atoms): 14 s each on 4 vCPUs (AMD EPYC)."]}